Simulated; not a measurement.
{"series": "one dangling bond's passivants (at H194, a dangling bond on O, backed by one Hf) in a stack of amorphous HfO₂ on monolayer MoS₂, by the passivant", "what_changes": "the passivant", "about": "These values are gathered from the members' own records, and the series may have further members that aren't given here. A pair of members is compared in the methods that have both. The methods disagree on it if two put it in opposite orders, each by more than any stated margin, and it's otherwise too close to tell if one is within that margin. Signs are counted likewise. A percentage is null where the mean size is within the margin. Agreement between methods doesn't show that they're right.", "quantities": [{"quantity": "the binding energy against the free atoms or radicals, in eV, with the Fermi level at mid-gap in monolayer MoS₂", "methods_and_checks": ["Plane-wave PAW DFT, with waves that fade out about a cutoff of 510 eV and end at 561, the one k-point (¼, ¼, ¼) and 0.01 eV of Gaussian smearing. The meta-GGA r²SCAN and the screened hybrid HSE06 each relaxed all the atoms, at a fixed lattice. In this stack r²SCAN has rVV10 and HSE06 has D3(BJ), and the others have no dispersion. In the model that corrects for periodic images, the sheet has its bulk crystal's permittivities over one layer's spacing, and a further 0.6 Å of vacuum, with smoothed edges, parts it from the insulator on each side. That width was fitted to the far atoms' potentials in 58 charged states of such stacks with glasses, and in five with h-BN. The learned potential PET-MAD proposed the forms. Each defect is in its lowest held charge, and a group such as OH is whole unless a note says otherwise. A layer's band edges are calculated apart, in the same functional on a k-mesh, and lined up by the potential at its inner atoms. They are the bulk material's, and lack a thin layer's confinement, though a monolayer's are those of the lone sheet. A crystal's have r²SCAN's shift from spin–orbit coupling, which nothing else has, and a glass's lie in the tails of its bands. Against 10 measured activation energies of H₂'s reaction with dangling bonds and of the H's loss, with zero-point terms, HSE06 was 0.35 eV off on average (16% of their size). That missed our marks, but beat predicting no change between like cases. The others' mean misses were: HISS 0.36 eV (17%), r²SCAN 0.39 eV (18%). At the Si and Ge of a channel, its barriers counted from H₂ in the gas were on average 0.33 eV too low (21%), and its energies to free an H atom 0.48 eV too high (18%). Some of the measured barriers count from H₂ dissolved in the oxide, which could move that first error by 0.1 eV (6%) either way. Those are all in Si, SiGe, SiC or SiO₂, and no other material's, passivant's or step's energy was checked. r²SCAN's anharmonic X–H stretches were on average 2.6% from 12 measured ones, some of them on free surfaces. That failed our check, as it did no better between like cases than predicting no change. Against 10 measured levels of dangling bonds at Si and SiC under SiO₂, HSE06 was 0.58 eV off on average (28% of the gap). That failed our check, as it did no better between like cases than predicting no change. On Si its +1/0 levels were on average 0.31 eV too low (28%), and its 0/−1 levels 0.13 eV too high (12%). On SiC those of a C adatom over a second-layer C, which may not be the measured centre, were 2.01 eV too high (62%). Against 46 measured levels of main-group defects in bulk crystals, placed in the middle of such stacks' channels, HSE06 gave a value for 43, and was 0.13 eV off on average (7% of the gap). That missed our marks, but beat predicting no change between like cases. Against 24 measured levels of transition metals placed likewise, HSE06 was 0.18 eV off on average (13% of the gap). That passed our check. Against 9 measured levels in insulators, which are less surely assigned, HSE06 gave a value for 7, and was 0.54 eV off on average (8% of the insulator's calculated gap), mostly too low. That missed our marks, but beat predicting no change between like cases. Against 36 measured valence offsets at insulators, HSE06 was 0.73 eV off on average (36% of their size), mostly too low. That missed our marks, but beat predicting no change between like cases. HSE06's isotropic hyperfine couplings were a median of 22% from 9 measured ones. That missed our marks, but beat predicting no change between like cases."], "members": [{"member": "CH₃", "note": "At mid-gap HSE06 has the charge −1 when bare, and +2 with the passivant. The stack was built round an H atom at this site, so a larger passivant may have less room than one that was there as the insulator grew. In HSE06's charge +2 the group has come apart, as H201 has left it. In HSE06's charge +1 the group has come apart, as H201 has left it. With the passivant: In HSE06's charge +2 and +1 every held start rebonded, so that the defect left the site at which it was made, or spread into the glass. A level to a charge that stayed includes that rearrangement, which needn't be undone when the carrier returns.", "HSE06": 4.52, "HISS": 4.32, "r²SCAN": 3.54}, {"member": "H", "note": "At mid-gap HSE06 has the charge −1 when bare, and 0 with the passivant.", "HSE06": 5.11, "HISS": 5.26, "r²SCAN": 4.77}, {"member": "OH", "note": "At mid-gap HSE06 has the charge −1 when bare, and +1 with the passivant. The stack was built round an H atom at this site, so a larger passivant may have less room than one that was there as the insulator grew. In HSE06 the passivant isn't only a cap, as it also bonds to other atoms: in charge +1 and 0, Hf79. Such a charge's energies aren't those of one bond. In HSE06's charge +2 the group has come apart, as H200 has left it. In HSE06's charge +1 the group has come apart, as H200 has left it. With the passivant: In HSE06's charge +2 and +1 every held start rebonded, so that the defect left the site at which it was made, or spread into the glass. A level to a charge that stayed includes that rearrangement, which needn't be undone when the carrier returns.", "HSE06": 2.34, "HISS": 2.23, "r²SCAN": 2.05}], "agreement": {"margin": 0.05, "all methods": {"on_each_member's_sign": {"agree": 3, "disagree": 0}, "on_each_pair's_order": {"agree": 3, "disagree": 0}}, "HISS against HSE06": {"on_each_member's_sign": {"agree": 3, "disagree": 0}, "on_each_pair's_order": {"agree": 3, "disagree": 0}, "mean_difference": -0.0533, "mean_absolute_difference_as_percent_of_the_mean_size": 3.8, "mean_absolute_difference_in_changes_between_members_as_percent_of_their_mean_size": 12.6}, "r²SCAN against HSE06": {"on_each_member's_sign": {"agree": 3, "disagree": 0}, "on_each_pair's_order": {"agree": 3, "disagree": 0}, "mean_difference": -0.537, "mean_absolute_difference_as_percent_of_the_mean_size": 13.5, "mean_absolute_difference_in_changes_between_members_as_percent_of_their_mean_size": 24.9}}}, {"quantity": "the energy that passivation takes up, in eV, with atoms exchanged with their elements and the Fermi level at mid-gap in monolayer MoS₂", "methods_and_checks": ["Plane-wave PAW DFT, with waves that fade out about a cutoff of 510 eV and end at 561, the one k-point (¼, ¼, ¼) and 0.01 eV of Gaussian smearing. The meta-GGA r²SCAN and the screened hybrid HSE06 each relaxed all the atoms, at a fixed lattice. In this stack r²SCAN has rVV10 and HSE06 has D3(BJ), and the others have no dispersion. In the model that corrects for periodic images, the sheet has its bulk crystal's permittivities over one layer's spacing, and a further 0.6 Å of vacuum, with smoothed edges, parts it from the insulator on each side. That width was fitted to the far atoms' potentials in 58 charged states of such stacks with glasses, and in five with h-BN. The learned potential PET-MAD proposed the forms. Each defect is in its lowest held charge, and a group such as OH is whole unless a note says otherwise. A layer's band edges are calculated apart, in the same functional on a k-mesh, and lined up by the potential at its inner atoms. They are the bulk material's, and lack a thin layer's confinement, though a monolayer's are those of the lone sheet. A crystal's have r²SCAN's shift from spin–orbit coupling, which nothing else has, and a glass's lie in the tails of its bands. Against 10 measured activation energies of H₂'s reaction with dangling bonds and of the H's loss, with zero-point terms, HSE06 was 0.35 eV off on average (16% of their size). That missed our marks, but beat predicting no change between like cases. The others' mean misses were: HISS 0.36 eV (17%), r²SCAN 0.39 eV (18%). At the Si and Ge of a channel, its barriers counted from H₂ in the gas were on average 0.33 eV too low (21%), and its energies to free an H atom 0.48 eV too high (18%). Some of the measured barriers count from H₂ dissolved in the oxide, which could move that first error by 0.1 eV (6%) either way. Those are all in Si, SiGe, SiC or SiO₂, and no other material's, passivant's or step's energy was checked. r²SCAN's anharmonic X–H stretches were on average 2.6% from 12 measured ones, some of them on free surfaces. That failed our check, as it did no better between like cases than predicting no change. Against 10 measured levels of dangling bonds at Si and SiC under SiO₂, HSE06 was 0.58 eV off on average (28% of the gap). That failed our check, as it did no better between like cases than predicting no change. On Si its +1/0 levels were on average 0.31 eV too low (28%), and its 0/−1 levels 0.13 eV too high (12%). On SiC those of a C adatom over a second-layer C, which may not be the measured centre, were 2.01 eV too high (62%). Against 46 measured levels of main-group defects in bulk crystals, placed in the middle of such stacks' channels, HSE06 gave a value for 43, and was 0.13 eV off on average (7% of the gap). That missed our marks, but beat predicting no change between like cases. Against 24 measured levels of transition metals placed likewise, HSE06 was 0.18 eV off on average (13% of the gap). That passed our check. Against 9 measured levels in insulators, which are less surely assigned, HSE06 gave a value for 7, and was 0.54 eV off on average (8% of the insulator's calculated gap), mostly too low. That missed our marks, but beat predicting no change between like cases. Against 36 measured valence offsets at insulators, HSE06 was 0.73 eV off on average (36% of their size), mostly too low. That missed our marks, but beat predicting no change between like cases. HSE06's isotropic hyperfine couplings were a median of 22% from 9 measured ones. That missed our marks, but beat predicting no change between like cases."], "members": [{"member": "CH₃", "note": "At mid-gap HSE06 has the charge −1 when bare, and +2 with the passivant. The stack was built round an H atom at this site, so a larger passivant may have less room than one that was there as the insulator grew. In HSE06's charge +2 the group has come apart, as H201 has left it. In HSE06's charge +1 the group has come apart, as H201 has left it. With the passivant: In HSE06's charge +2 and +1 every held start rebonded, so that the defect left the site at which it was made, or spread into the glass. A level to a charge that stayed includes that rearrangement, which needn't be undone when the carrier returns.", "HSE06": -3.29, "HISS": -3.32, "r²SCAN": -2.36}, {"member": "Cl in place of the O", "note": "At mid-gap HSE06 has the charge −1 when bare, and 0 with the passivant.", "HSE06": -1.48, "HISS": -1.29, "r²SCAN": -1.0}, {"member": "F in place of the O", "note": "At mid-gap HSE06 has the charge −1 when bare, and 0 with the passivant.", "HSE06": -3.55, "HISS": -3.85, "r²SCAN": -3.23}, {"member": "H", "note": "At mid-gap HSE06 has the charge −1 when bare, and 0 with the passivant.", "HSE06": -2.84, "HISS": -3.0, "r²SCAN": -2.43}, {"member": "OH", "note": "At mid-gap HSE06 has the charge −1 when bare, and +1 with the passivant. The stack was built round an H atom at this site, so a larger passivant may have less room than one that was there as the insulator grew. In HSE06 the passivant isn't only a cap, as it also bonds to other atoms: in charge +1 and 0, Hf79. Such a charge's energies aren't those of one bond. In HSE06's charge +2 the group has come apart, as H200 has left it. In HSE06's charge +1 the group has come apart, as H200 has left it. With the passivant: In HSE06's charge +2 and +1 every held start rebonded, so that the defect left the site at which it was made, or spread into the glass. A level to a charge that stayed includes that rearrangement, which needn't be undone when the carrier returns.", "HSE06": -1.95, "HISS": -2.0, "r²SCAN": -1.59}], "agreement": {"margin": 0.05, "all methods": {"on_each_member's_sign": {"agree": 5, "disagree": 0}, "on_each_pair's_order": {"agree": 9, "disagree": 1}}, "HISS against HSE06": {"on_each_member's_sign": {"agree": 5, "disagree": 0}, "on_each_pair's_order": {"agree": 10, "disagree": 0}, "mean_difference": -0.07, "mean_absolute_difference_as_percent_of_the_mean_size": 5.6, "mean_absolute_difference_in_changes_between_members_as_percent_of_their_mean_size": 20.3}, "r²SCAN against HSE06": {"on_each_member's_sign": {"agree": 5, "disagree": 0}, "on_each_pair's_order": {"agree": 9, "disagree": 1}, "mean_difference": 0.5, "mean_absolute_difference_as_percent_of_the_mean_size": 19.1, "mean_absolute_difference_in_changes_between_members_as_percent_of_their_mean_size": 24.5}}}, {"quantity": "the level +2/+1 with the passivant, in eV over the valence edge of monolayer MoS₂", "methods_and_checks": ["Plane-wave PAW DFT, with waves that fade out about a cutoff of 510 eV and end at 561, the one k-point (¼, ¼, ¼) and 0.01 eV of Gaussian smearing. The meta-GGA r²SCAN and the screened hybrid HSE06 each relaxed all the atoms, at a fixed lattice. In this stack r²SCAN has rVV10 and HSE06 has D3(BJ), and the others have no dispersion. In the model that corrects for periodic images, the sheet has its bulk crystal's permittivities over one layer's spacing, and a further 0.6 Å of vacuum, with smoothed edges, parts it from the insulator on each side. That width was fitted to the far atoms' potentials in 58 charged states of such stacks with glasses, and in five with h-BN. The learned potential PET-MAD proposed the forms. Each defect is in its lowest held charge, and a group such as OH is whole unless a note says otherwise. A layer's band edges are calculated apart, in the same functional on a k-mesh, and lined up by the potential at its inner atoms. They are the bulk material's, and lack a thin layer's confinement, though a monolayer's are those of the lone sheet. A crystal's have r²SCAN's shift from spin–orbit coupling, which nothing else has, and a glass's lie in the tails of its bands. Against 10 measured activation energies of H₂'s reaction with dangling bonds and of the H's loss, with zero-point terms, HSE06 was 0.35 eV off on average (16% of their size). That missed our marks, but beat predicting no change between like cases. The others' mean misses were: HISS 0.36 eV (17%), r²SCAN 0.39 eV (18%). At the Si and Ge of a channel, its barriers counted from H₂ in the gas were on average 0.33 eV too low (21%), and its energies to free an H atom 0.48 eV too high (18%). Some of the measured barriers count from H₂ dissolved in the oxide, which could move that first error by 0.1 eV (6%) either way. Those are all in Si, SiGe, SiC or SiO₂, and no other material's, passivant's or step's energy was checked. r²SCAN's anharmonic X–H stretches were on average 2.6% from 12 measured ones, some of them on free surfaces. That failed our check, as it did no better between like cases than predicting no change. Against 10 measured levels of dangling bonds at Si and SiC under SiO₂, HSE06 was 0.58 eV off on average (28% of the gap). That failed our check, as it did no better between like cases than predicting no change. On Si its +1/0 levels were on average 0.31 eV too low (28%), and its 0/−1 levels 0.13 eV too high (12%). On SiC those of a C adatom over a second-layer C, which may not be the measured centre, were 2.01 eV too high (62%). Against 46 measured levels of main-group defects in bulk crystals, placed in the middle of such stacks' channels, HSE06 gave a value for 43, and was 0.13 eV off on average (7% of the gap). That missed our marks, but beat predicting no change between like cases. Against 24 measured levels of transition metals placed likewise, HSE06 was 0.18 eV off on average (13% of the gap). That passed our check. Against 9 measured levels in insulators, which are less surely assigned, HSE06 gave a value for 7, and was 0.54 eV off on average (8% of the insulator's calculated gap), mostly too low. That missed our marks, but beat predicting no change between like cases. Against 36 measured valence offsets at insulators, HSE06 was 0.73 eV off on average (36% of their size), mostly too low. That missed our marks, but beat predicting no change between like cases. HSE06's isotropic hyperfine couplings were a median of 22% from 9 measured ones. That missed our marks, but beat predicting no change between like cases."], "members": [{"member": "CH₃", "note": "In HSE06 these two charges are never the lowest together. The stack was built round an H atom at this site, so a larger passivant may have less room than one that was there as the insulator grew. In HSE06's charge +2 the group has come apart, as H201 has left it. In HSE06's charge +1 the group has come apart, as H201 has left it. With the passivant: In HSE06's charge +2 and +1 every held start rebonded, so that the defect left the site at which it was made, or spread into the glass. A level to a charge that stayed includes that rearrangement, which needn't be undone when the carrier returns.", "HSE06": 2.22, "HISS": 2.3, "TASK": 2.03, "r²SCAN": 1.77}, {"member": "OH", "note": "The stack was built round an H atom at this site, so a larger passivant may have less room than one that was there as the insulator grew. In HSE06 the passivant isn't only a cap, as it also bonds to other atoms: in charge +1 and 0, Hf79. Such a charge's energies aren't those of one bond. In HSE06's charge +2 the group has come apart, as H200 has left it. In HSE06's charge +1 the group has come apart, as H200 has left it. With the passivant: In HSE06's charge +2 and +1 every held start rebonded, so that the defect left the site at which it was made, or spread into the glass. A level to a charge that stayed includes that rearrangement, which needn't be undone when the carrier returns.", "HSE06": 0.32, "HISS": 0.34, "TASK": 0.42, "r²SCAN": -0.05}], "agreement": {"margin": 0.05, "HISS against HSE06": {"on_each_member's_sign": {"agree": 2, "disagree": 0}, "on_each_pair's_order": {"agree": 1, "disagree": 0}, "mean_difference": 0.05, "mean_absolute_difference_as_percent_of_the_mean_size": 3.9, "mean_absolute_difference_in_changes_between_members_as_percent_of_their_mean_size": 3.2}, "TASK against HSE06": {"on_each_member's_sign": {"agree": 2, "disagree": 0}, "on_each_pair's_order": {"agree": 1, "disagree": 0}, "mean_difference": -0.045, "mean_absolute_difference_as_percent_of_the_mean_size": 11.4, "mean_absolute_difference_in_changes_between_members_as_percent_of_their_mean_size": 15.3}, "r²SCAN against HSE06": {"on_each_member's_sign": {"agree": 1, "disagree": 0, "too_close_to_tell": 1}, "on_each_pair's_order": {"agree": 1, "disagree": 0}, "mean_difference": -0.41, "mean_absolute_difference_as_percent_of_the_mean_size": 32.3, "mean_absolute_difference_in_changes_between_members_as_percent_of_their_mean_size": 4.2}}}, {"quantity": "the level +1/0 with the passivant, in eV over the valence edge of monolayer MoS₂", "methods_and_checks": ["Plane-wave PAW DFT, with waves that fade out about a cutoff of 510 eV and end at 561, the one k-point (¼, ¼, ¼) and 0.01 eV of Gaussian smearing. The meta-GGA r²SCAN and the screened hybrid HSE06 each relaxed all the atoms, at a fixed lattice. In this stack r²SCAN has rVV10 and HSE06 has D3(BJ), and the others have no dispersion. In the model that corrects for periodic images, the sheet has its bulk crystal's permittivities over one layer's spacing, and a further 0.6 Å of vacuum, with smoothed edges, parts it from the insulator on each side. That width was fitted to the far atoms' potentials in 58 charged states of such stacks with glasses, and in five with h-BN. The learned potential PET-MAD proposed the forms. Each defect is in its lowest held charge, and a group such as OH is whole unless a note says otherwise. A layer's band edges are calculated apart, in the same functional on a k-mesh, and lined up by the potential at its inner atoms. They are the bulk material's, and lack a thin layer's confinement, though a monolayer's are those of the lone sheet. A crystal's have r²SCAN's shift from spin–orbit coupling, which nothing else has, and a glass's lie in the tails of its bands. Against 10 measured activation energies of H₂'s reaction with dangling bonds and of the H's loss, with zero-point terms, HSE06 was 0.35 eV off on average (16% of their size). That missed our marks, but beat predicting no change between like cases. The others' mean misses were: HISS 0.36 eV (17%), r²SCAN 0.39 eV (18%). At the Si and Ge of a channel, its barriers counted from H₂ in the gas were on average 0.33 eV too low (21%), and its energies to free an H atom 0.48 eV too high (18%). Some of the measured barriers count from H₂ dissolved in the oxide, which could move that first error by 0.1 eV (6%) either way. Those are all in Si, SiGe, SiC or SiO₂, and no other material's, passivant's or step's energy was checked. r²SCAN's anharmonic X–H stretches were on average 2.6% from 12 measured ones, some of them on free surfaces. That failed our check, as it did no better between like cases than predicting no change. Against 10 measured levels of dangling bonds at Si and SiC under SiO₂, HSE06 was 0.58 eV off on average (28% of the gap). That failed our check, as it did no better between like cases than predicting no change. On Si its +1/0 levels were on average 0.31 eV too low (28%), and its 0/−1 levels 0.13 eV too high (12%). On SiC those of a C adatom over a second-layer C, which may not be the measured centre, were 2.01 eV too high (62%). Against 46 measured levels of main-group defects in bulk crystals, placed in the middle of such stacks' channels, HSE06 gave a value for 43, and was 0.13 eV off on average (7% of the gap). That missed our marks, but beat predicting no change between like cases. Against 24 measured levels of transition metals placed likewise, HSE06 was 0.18 eV off on average (13% of the gap). That passed our check. Against 9 measured levels in insulators, which are less surely assigned, HSE06 gave a value for 7, and was 0.54 eV off on average (8% of the insulator's calculated gap), mostly too low. That missed our marks, but beat predicting no change between like cases. Against 36 measured valence offsets at insulators, HSE06 was 0.73 eV off on average (36% of their size), mostly too low. That missed our marks, but beat predicting no change between like cases. HSE06's isotropic hyperfine couplings were a median of 22% from 9 measured ones. That missed our marks, but beat predicting no change between like cases."], "members": [{"member": "CH₃", "note": "In HSE06 these two charges are never the lowest together. The stack was built round an H atom at this site, so a larger passivant may have less room than one that was there as the insulator grew. In HSE06's charge +2 the group has come apart, as H201 has left it. In HSE06's charge +1 the group has come apart, as H201 has left it. With the passivant: In HSE06's charge +2 and +1 every held start rebonded, so that the defect left the site at which it was made, or spread into the glass. A level to a charge that stayed includes that rearrangement, which needn't be undone when the carrier returns.", "HSE06": 0.92, "HISS": 1.01, "TASK": 0.76, "r²SCAN": 0.62}, {"member": "OH", "note": "The stack was built round an H atom at this site, so a larger passivant may have less room than one that was there as the insulator grew. In HSE06 the passivant isn't only a cap, as it also bonds to other atoms: in charge +1 and 0, Hf79. Such a charge's energies aren't those of one bond. In HSE06's charge +2 the group has come apart, as H200 has left it. In HSE06's charge +1 the group has come apart, as H200 has left it. With the passivant: In HSE06's charge +2 and +1 every held start rebonded, so that the defect left the site at which it was made, or spread into the glass. A level to a charge that stayed includes that rearrangement, which needn't be undone when the carrier returns.", "HSE06": 1.11, "HISS": 1.24, "TASK": 0.87, "r²SCAN": 0.7}], "agreement": {"margin": 0.05, "HISS against HSE06": {"on_each_member's_sign": {"agree": 2, "disagree": 0}, "on_each_pair's_order": {"agree": 1, "disagree": 0}, "mean_difference": 0.11, "mean_absolute_difference_as_percent_of_the_mean_size": 10.8, "mean_absolute_difference_in_changes_between_members_as_percent_of_their_mean_size": 21.1}, "TASK against HSE06": {"on_each_member's_sign": {"agree": 2, "disagree": 0}, "on_each_pair's_order": {"agree": 1, "disagree": 0}, "mean_difference": -0.2, "mean_absolute_difference_as_percent_of_the_mean_size": 19.7, "mean_absolute_difference_in_changes_between_members_as_percent_of_their_mean_size": 42.1}, "r²SCAN against HSE06": {"on_each_member's_sign": {"agree": 2, "disagree": 0}, "on_each_pair's_order": {"agree": 1, "disagree": 0}, "mean_difference": -0.355, "mean_absolute_difference_as_percent_of_the_mean_size": 35.0, "mean_absolute_difference_in_changes_between_members_as_percent_of_their_mean_size": 57.9}}}]}